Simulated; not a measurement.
{"material": "amorphous Hf₅₁Si₄₉ oxynitride with 20% N", "family": "amorphous high-κ oxides", "design": {"base": "Hf", "second": "Si", "second_percent": 49, "third": null, "third_percent": 0, "fourth": null, "fourth_percent": 0, "nitrogen": 20}, "nominal_atomic_percent": {"Hf": 18.1, "N": 12.9, "O": 51.61, "Si": 17.39}, "method": "One cell of this glass, which learned potentials quenched from the melt and DFT then relaxed. One cell's values scatter about the glass's. Springs kept the hot anions from pairing. So fast a quench leaves more disorder than a real glass has, and the composition may really crystallise or unmix. VASP then calculated the cells in r²SCAN+rVV10 at one k-point, without spin. A cell counts as relaxed if no force is over 0.15 eV/Å. A learned potential proposes how the ions follow a strain or a field, and directions in which it slides are pinned. That can leave one cell's modulus a fifth too high. The moduli are Voigt's averages, an upper bound. Neighbours are counted within 1.32 times the cation's usual distance to its three nearest anions, and their means are over the cations. The mean bond length averages each kind of bond's median. The formation energy is from the elements' crystals and molecules, whose runs had their own cutoff and k-meshes, with no correction. The electrons' responses are plain r²SCAN's. The spectrum is of independent electrons on a finer mesh, with the empty bands raised by HSE06's shift. Tauc's line is fitted where α is 30,000 to 200,000 per cm, and no gap is given where it ends well below the cells' lowest transitions. The index is at 633 nm, from ε∞ in a finite field, with that spectrum's dispersion.", "check_against_measurements": {"summary": "Against measurements on dense films and bulk glasses of oxides and oxynitrides, this method's mean error, and its root-mean-square error in a change, were: density 1% low and 5% (45 cases); Young's modulus 18% low and 21% (29 cases); index 1% high and 3% (34 cases); dielectric constant κ 3% low and 37% (76 cases); Tauc gap 13% low and 23% (31 cases, and 1 with no value). Over amorphous materials of all sorts, they were 1% high and 2% for 50 bond lengths, and 1% high and 13% for 53 coordination numbers. No formation energy or thermal conductivity was compared.", "properties": {"density": {"bar": "met", "least_change_taken_as_resolved": "12%"}, "Young's modulus": {"bar": "missed, with an error in a change of 21% (23% among films), against a bar of 11% and 64% for predicting no change", "least_change_taken_as_resolved": "26%"}, "refractive index": {"bar": "missed, with an error in a change of 4.1% among films, against a bar of 3.5% and 19% for predicting no change", "least_change_taken_as_resolved": "7%"}, "dielectric constant κ": {"bar": "missed, with an error in a change of 37% (45% among films), against a bar of 15% and 90% for predicting no change", "least_change_taken_as_resolved": "57%"}, "Tauc gap": {"bar": "missed, with an error in a change of 23%, against a bar of 9% and 39% for predicting no change", "least_change_taken_as_resolved": "26%"}, "mean bond length": {"bar": "missed, with an error in a change of 2.7% among films, against a bar of 2% and 22% for predicting no change", "least_change_taken_as_resolved": "4%"}, "mean coordination number": {"bar": "missed, with an error in a change of 13% (15% among films), against a bar of 10% and 69% for predicting no change", "least_change_taken_as_resolved": "17%"}}}, "atoms_in_the_cell": {"Hf": 18, "N": 12, "O": 52, "Si": 17}, "density_g_per_cm3": 5.827, "youngs_modulus_gpa": 103.436, "mean_coordination": 4.857, "mean_bond_length_angstrom": 1.917, "formation_energy_ev_per_atom": -2.918, "static_dielectric_constant": 10.376, "refractive_index": 1.878, "tauc_gap_ev": 4.522, "bulk_modulus_gpa": 74.99, "shear_modulus_gpa": 40.719, "electronic_dielectric_constant": 3.426, "hse06_gap_between_levels_at_gamma_ev": 4.268, "failures": [], "structure_from_the_learned_potential": {"cubic_cell_side_angstrom": 11.021, "positions_angstrom": {"Hf": [[0.673, 10.508, 7.813], [10.511, 4.178, 8.476], [5.06, 2.918, 5.767], [8.061, 3.861, 6.358], [2.403, 7.63, 5.731], [1.803, 8.762, 0.254], [8.904, 2.21, 3.588], [9.281, 8.418, 1.399], [3.466, 10.738, 6.145], [10.624, 5.333, 5.18], [2.871, 5.095, 7.615], [4.529, 2.06, 0.272], [7.413, 1.514, 8.558], [1.53, 6.518, 2.439], [2.661, 5.382, 10.66], [10.197, 4.568, 0.776], [5.928, 1.027, 3.182], [7.081, 0.282, 0.474]], "N": [[7.88, 7.775, 2.918], [4.022, 5.844, 9.117], [3.391, 3.264, 6.887], [3.803, 9.21, 10.791], [6.671, 5.495, 6.488], [4.991, 4.655, 4.489], [4.265, 10.239, 8.061], [5.898, 7.86, 8.209], [5.269, 0.481, 1.42], [3.007, 7.047, 1.013], [7.01, 2.892, 4.351], [7.427, 9.424, 1.001]], "O": [[4.103, 9.044, 5.277], [6.785, 10.568, 8.884], [6.908, 5.127, 2.534], [1.513, 4.706, 9.083], [9.829, 8.331, 10.47], [10.929, 1.121, 0.628], [0.365, 7.851, 1.639], [2.17, 10.87, 4.545], [9.85, 9.68, 6.663], [9.547, 3.32, 2.086], [8.757, 0.343, 4.496], [1.21, 7.235, 10.034], [9.189, 6.115, 1.583], [3.476, 0.881, 10.132], [0.644, 3.258, 7.152], [4.708, 1.065, 5.059], [10.082, 5.745, 9.81], [6.438, 2.65, 7.146], [1.872, 9.333, 6.673], [2.273, 7.606, 3.876], [3.55, 3.774, 0.258], [1.81, 9.989, 9.414], [0.172, 1.078, 3.189], [9.965, 10.145, 2.028], [10.766, 7.895, 8.094], [8.635, 1.093, 10.269], [8.716, 3.149, 8.188], [8.348, 7.582, 7.169], [2.064, 0.932, 7.216], [8.522, 0.798, 7.059], [10.964, 0.578, 5.823], [1.672, 2.34, 4.994], [1.543, 10.351, 1.471], [5.149, 8.285, 2.131], [10.321, 3.137, 10.272], [10.536, 7.399, 5.479], [5.945, 7.39, 4.811], [5.568, 7.088, 10.953], [1.451, 5.963, 6.429], [6.259, 9.83, 3.741], [9.644, 3.288, 5.149], [9.574, 5.185, 7.009], [7.703, 1.166, 2.194], [6.186, 1.937, 10.21], [6.934, 5.855, 9.076], [3.996, 6.404, 6.256], [10.826, 0.844, 8.961], [6.332, 9.707, 6.367], [1.04, 5.03, 0.963], [5.3, 2.902, 2.388], [8.85, 5.575, 4.247], [0.722, 5.163, 3.634]], "Si": [[5.845, 9.559, 7.982], [5.404, 5.984, 5.461], [8.15, 6.136, 2.908], [5.48, 6.642, 9.404], [5.717, 8.962, 5.056], [3.481, 10.375, 9.587], [10.673, 7.27, 9.619], [10.206, 1.49, 10.289], [9.366, 0.098, 5.93], [1.018, 0.919, 4.568], [9.826, 8.018, 6.761], [4.44, 7.953, 0.717], [1.926, 2.487, 6.604], [6.67, 8.799, 2.371], [0.194, 0.087, 1.832], [6.068, 4.0, 3.341], [7.089, 6.697, 7.656]]}}, "structure_relaxed_by_dft": {"cubic_cell_side_angstrom": 11.015, "positions_angstrom": {"Hf": [[0.672, 10.508, 7.801], [10.508, 4.178, 8.473], [5.066, 2.928, 5.752], [8.066, 3.849, 6.336], [2.406, 7.649, 5.722], [1.79, 8.765, 0.255], [8.907, 2.196, 3.557], [9.284, 8.397, 1.421], [3.477, 10.747, 6.133], [10.651, 5.298, 5.2], [2.859, 5.106, 7.594], [4.536, 2.079, 0.29], [7.404, 1.541, 8.558], [1.532, 6.514, 2.445], [2.651, 5.388, 10.653], [10.19, 4.575, 0.76], [5.93, 1.01, 3.165], [7.07, 0.251, 0.435]], "N": [[7.885, 7.76, 2.939], [4.005, 5.856, 9.099], [3.406, 3.269, 6.883], [3.804, 9.196, 10.785], [6.658, 5.479, 6.474], [4.984, 4.664, 4.458], [4.255, 10.252, 8.068], [5.897, 7.862, 8.212], [5.271, 0.455, 1.403], [3.003, 7.042, 1.02], [7.006, 2.897, 4.341], [7.435, 9.408, 1.017]], "O": [[4.105, 9.043, 5.285], [6.773, 10.565, 8.937], [6.923, 5.12, 2.522], [1.507, 4.719, 9.067], [9.851, 8.344, 10.48], [10.906, 1.091, 0.63], [0.37, 7.846, 1.639], [2.155, 10.847, 4.558], [9.844, 9.668, 6.64], [9.55, 3.313, 2.062], [8.736, 0.341, 4.488], [1.213, 7.232, 10.024], [9.216, 6.119, 1.612], [3.47, 0.893, 10.15], [0.654, 3.307, 7.103], [4.708, 1.076, 5.049], [10.066, 5.747, 9.802], [6.436, 2.643, 7.131], [1.886, 9.337, 6.688], [2.254, 7.635, 3.868], [3.543, 3.794, 0.273], [1.799, 9.991, 9.423], [0.161, 1.082, 3.195], [9.966, 10.118, 2.07], [10.739, 7.882, 8.083], [8.625, 1.114, 10.266], [8.724, 3.134, 8.177], [8.326, 7.571, 7.139], [2.062, 0.94, 7.214], [8.502, 0.782, 7.065], [10.95, 0.583, 5.834], [1.684, 2.332, 4.987], [1.549, 10.343, 1.489], [5.152, 8.267, 2.141], [10.343, 3.135, 10.265], [10.516, 7.379, 5.459], [5.96, 7.397, 4.827], [5.57, 7.071, 10.954], [1.441, 5.976, 6.406], [6.259, 9.824, 3.746], [9.646, 3.25, 5.141], [9.56, 5.174, 7.006], [7.697, 1.147, 2.174], [6.173, 1.957, 10.199], [6.922, 5.843, 9.061], [3.988, 6.4, 6.236], [10.821, 0.857, 8.947], [6.318, 9.729, 6.382], [1.031, 5.039, 0.961], [5.306, 2.897, 2.364], [8.86, 5.532, 4.263], [0.734, 5.145, 3.637]], "Si": [[5.837, 9.567, 8.005], [5.401, 5.979, 5.444], [8.162, 6.121, 2.93], [5.472, 6.638, 9.403], [5.723, 8.966, 5.069], [3.472, 10.38, 9.6], [10.668, 7.271, 9.611], [10.201, 1.492, 10.283], [9.346, 0.096, 5.926], [1.008, 0.915, 4.577], [9.807, 8.008, 6.74], [4.439, 7.943, 0.722], [1.939, 2.495, 6.599], [6.673, 8.778, 2.384], [0.19, 0.076, 1.848], [6.066, 4.001, 3.322], [7.07, 6.687, 7.639]]}}, "run_times": ["melt and quench on the learned potential PET-MAD-S 1.6 (with VASP's single points, to correct its pressure), 6 runs (96 to 104 atoms): 5,054 to 6,719 s each on 4 vCPUs (AMD EPYC).", "r²SCAN+rVV10 relaxation in VASP, 6 runs (96 to 104 atoms): 227 to 620 s each on 16 vCPUs (AMD EPYC, Intel Xeon).", "r²SCAN response to a field in VASP, 4 runs (96 to 104 atoms): 728 to 1,705 s each on 16 vCPUs (AMD EPYC, Intel Xeon).", "r²SCAN+rVV10 force constants in VASP, 4 runs (96 to 104 atoms): 574 to 851 s each on 16 vCPUs (AMD EPYC).", "r²SCAN+rVV10 elastic constants in VASP, 6 runs (96 to 104 atoms): 923 to 1,306 s each on 16 vCPUs (AMD EPYC).", "HSE06 levels in VASP, 4 runs (96 to 104 atoms): 123 to 216 s each on 16 vCPUs (AMD EPYC, Intel Xeon).", "r²SCAN optical spectrum in VASP, 4 runs (96 to 104 atoms): 637 to 769 s each on 16 vCPUs (AMD EPYC)."]}